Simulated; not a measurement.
{"title": "HF splitting its H–F bond, from starts over Ga and O, on bare β-Ga₂O₃(010)", "sort": "an etchant's dissociation", "process": "chemical etching, by neutral molecules or atoms in a vacuum, with no ions, light or solvent", "equation": "the surface + HF(g) → F (on 1 Ga) + H (on 1 O)", "notation": "A star marks an atom that is bound to the rest of the solid, a dot a dangling bond, and (g) one molecule or atom in the gas.", "surface": "bare β-Ga₂O₃(010).", "molecules": ["HF, hydrogen fluoride"], "series": [{"series": "A molecule parts over two of the surface's atoms (the proton's relay: none; the surface: bare β-Ga₂O₃(010); the atoms to which its halves are drawn: Ga and O)", "what_changes": "the etchant", "here": "HF"}, {"series": "A molecule parts over two of the surface's atoms (the etchant: HF; the proton's relay: none; the atoms to which its halves are drawn: a cation and O)", "what_changes": "the surface and its site", "here": "bare β-Ga₂O₃(010); Ga and O"}, {"series": "A molecule parts over two of the surface's atoms (the etchant: HF; the proton's relay: none; the surface: bare β-Ga₂O₃(010); the atoms to which its halves are drawn: Ga and O; the earlier steps' gas: HF)", "what_changes": "the number of earlier steps on that atom", "here": "0"}], "method": {"slab": "The slab was cut from the bulk crystal, with 6 planes, of which the lowest 2 are held. Its back is bare and relaxed. For this record DFT relaxed all but the 40 held atoms of the slab's 120 (Ga₄₈O₇₂), in a periodic cell of 11.59 by 12.21 Å at 104° (1.37 nm²) that is 22.5 Å high. The cell's sides and the held atoms' places were set beforehand, with our DFT code, another plane-wave PAW code.", "dft": "Plane-wave PAW DFT in VASP 6.6.1, with a cutoff of 500 eV, the Γ point alone, Gaussian smearing of 0.01 eV and a dipole correction. Each gas is one molecule in a box, at the same cutoff. The PAW datasets are VASP's F_GW_new, Ga_d, H_GW and O_GW_new, whose projectors are applied in real space on slabs. Structures were converged on r²SCAN+rVV10's own forces, to 0.03 eV/Å unless a doubt says otherwise, by our optimiser, in which a learned potential only chooses the next point. Each energy is then a single point from a fresh start, with its total moment held at a whole number. Where a closed shell on a slab had orbitals that polarise easily, or a narrow gap, a start with opposed moments was tried too, and a triplet if that won, if the gap was narrow or, in r²SCAN+rVV10, if one atom had filled and empty levels close together. A molecule with a small gap was tried at other total moments. Other methods began from r²SCAN+rVV10's moments, and on a slab kept an open shell's total. The lowest state is given, and that search can miss a lower one. The values in HSE06-D3(BJ), rev-vdW-DF2 and RPBE are such single points on r²SCAN+rVV10's structures, and not those methods' own minima or saddles. RPBE has no dispersion term, so can put a state that dispersion binds, as it does a large adsorbed molecule, far too high. Short launches in RPBE start each run, seed its spins, and print the charges of r²SCAN+rVV10's orbitals, which they then hold still. Their energies and forces, of which VASP can warn, aren't used. HSE06's exact exchange is on VASP's coarser grid (PRECFOCK = Fast), which by an estimate puts about 1% of such cases off by 0.02 to 0.05 eV, or over 10% of a small value.", "search": "Paths were searched with the potential PET-MAD (PET-MAD-S 1.6, learned from r²SCAN without spin), with D3(BJ) added. From 16 choices of reacting atoms it relaxed 80 poses with the bonds half made, tried to climb from 16 of them to saddles, and drove the bonds from 10 other starts, and found 10 paths, repeats included. The choices were of these sorts: over two bonded atoms; over two atoms that aren't bonded. One of the lowest paths was then tried in DFT. A lower path, or another reaction altogether, may exist. Any barrier between the gas and the path's start wasn't searched for in DFT. Beside those counts, a second search from 39 new starts, with another learned potential, offered DFT no further path.", "zero_point_terms": "They are harmonic, from the vibrations of 8 atoms at and around the reacting bonds, with all the others held. DFT's are from central differences of 0.03 Å, which soften the turning of an X–H, so that a free H₂'s or HF's reads up to about 200i cm⁻¹. "}, "known_errors": ["This sort of step hasn't been checked against measurements. Where 17 saddles from the same search were set against experiments, mostly for small molecules on silicon and metals, r²SCAN+rVV10's energy from the gas was off by 0.38 eV on average (70% of their mean size), and too low in 16. These checks, and any counts of repeated searches, are from calculations in our DFT code, another code. The quickest 26 of 28 steps that were searched afresh in both codes had the same sort of outcome, though in one a search found only a part of the path. Their r²SCAN+rVV10 barriers and other energies differed by a mean 0.018 eV (under 2%), and by at most 0.05 eV but for two reaction energies (0.13 and 0.28 eV), whose searches probably found different products. The other 2 weren't compared.", "In a random 44 steps with a whole barrier, a harder search from another seed moved that by a mean 0.04 eV (3%), and lowered no highest saddle by over 0.05 eV, but in two it found only a barrier 0.3 or 0.5 eV (5 or 48%) higher. Of eight with a partial or stray path, it lowered one by 1.05 eV (75% of those barriers' mean). Of 11 with no barrier, it gave a saddle in one. ", "Energies are electronic ones, extrapolated to no smearing, with no zero-point, thermal or entropy terms and no spin–orbit coupling. They hold for this slab and coverage, and the slab's size wasn't varied for this case."], "reacting_bonds": {"mechanism_searched": "The molecule's F is drawn towards Ga, but may end elsewhere. Its H is drawn towards O, but may end elsewhere.", "site_and_mechanism": "over two bonded atoms", "bonds_to_break": ["F121–H122"], "pairs_that_the_search_drew_together": ["Ga101–F121", "O113–H122"]}, "outcome": "No barrier was found along this path. DFT followed it downhill to the reacted state. It starts 0.22 eV below the reactants apart, with the gas's nearest atom 2.6 Å from one of the surface's.", "values": [{"quantity": "barrier from the path's start to its end", "definition": "No saddle was found, in r²SCAN+rVV10. The other methods didn't test that.", "eV": {"r²SCAN+rVV10": 0.0}}, {"quantity": "reaction energy", "definition": "The energy of the path's end less that of the reactants apart. It's negative where the step releases energy. The product is the minimum in which this path ends, and may not be the lowest.", "eV": {"r²SCAN+rVV10": -2.2, "HSE06-D3(BJ)": -2.03, "rev-vdW-DF2": -1.94, "RPBE": -1.54}, "agreement": "The slab's 3 methods with dispersion agree on the sign, and span 0.26 eV, or 12% of r²SCAN+rVV10's value. RPBE, without dispersion, has the same sign as r²SCAN+rVV10.", "zero_point_term_to_add_eV": {"r²SCAN+rVV10": 0.12}}, {"quantity": "reaction energy to the lowest product found", "definition": "The energy of the same bond's splitting, to the lowest product of a separate search over sites and conformers, which a learned potential proposed and DFT relaxed. No path to that product was calculated. This case's series take this value. Its route or site: over two atoms that aren't bonded. In it Ga101 is bonded to O110, O113, O99 and F121; O111 is bonded to H122, Ga104 and Ga85; F121 is bonded to Ga103 and Ga101; H122 is bonded to O111.", "eV": {"r²SCAN+rVV10": -2.51, "HSE06-D3(BJ)": -2.33, "rev-vdW-DF2": -2.17, "RPBE": -1.79}, "agreement": "The slab's 3 methods with dispersion agree on the sign, and span 0.34 eV, or 14% of r²SCAN+rVV10's value. RPBE, without dispersion, has the same sign as r²SCAN+rVV10."}], "states": {"about": "All of these are r²SCAN+rVV10's, unless a key names another method. An atom's number is its place in the cell, and a bonded neighbour is any atom within about 1.3 times the sum of the covalent radii, which at a saddle can be a mere contact. Energies count from the surface before the step, with any arriving gas far away. Stiff vibrations are the harmonic ones above 1300 cm⁻¹, of the atoms around the reacting bonds alone. A slab's gap and edges are those of the whole thin slab at its k-points, surface states and underside included, so they aren't the material's own. Where a molecule has no bound empty level, its LUMO is a state of its box. The dipole is the whole cell's, and is positive where its positive end is on top. Bader's charges are from VASP's smooth valence density, in basins that critic2 found, and in tests lay up to 0.23 e from those of our DFT code (about 6% of Si's, and 10% of H's). ", "in_order": [{"state": "the surface before the step", "is": "a minimum", "bonded_neighbours_Å": {"Ga101": "O110 1.73, O113 1.80, O99 1.84", "O113": "Ga101 1.80, Ga105 1.88, Ga87 2.13"}, "bader_charges_e": {"Ga101": 1.8, "O113": -1.23}, "gap_eV": {"r²SCAN+rVV10": 1.87, "HSE06-D3(BJ)": 3.05}, "band_edges_from_the_vacuum_eV": {"r²SCAN+rVV10": {"highest_filled": -6.44, "lowest_empty": -4.57}, "HSE06-D3(BJ)": {"highest_filled": -7.21, "lowest_empty": -4.16}}, "dipole_e_Å": -0.03}, {"state": "the arriving gas", "is": "a molecule of HF", "lengths_Å": {"F121–H122": 0.92}, "stiff_vibrations_per_cm": [4055], "bonded_neighbours_Å": {"F121": "H122 0.92", "H122": "F121 0.92"}, "bader_charges_e": {"F121": -0.77, "H122": 0.77}, "homo_lumo_gap_eV": {"r²SCAN+rVV10": 9.72, "HSE06-D3(BJ)": 10.73}}, {"state": "the path's start", "is": "no minimum, but the point from which DFT's free relaxation began, as the potential's search placed it", "energy_eV": -0.22, "lengths_Å": {"F121–H122": 0.93, "Ga101–F121": 3.5, "O113–H122": 2.65}}, {"state": "the path's end", "is": "a minimum", "energy_eV": -2.2, "lengths_Å": {"F121–H122": 1.67, "Ga101–F121": 3.42, "O113–H122": 2.49}, "stiff_vibrations_per_cm": [3098], "bonded_neighbours_Å": {"Ga101": "O110 1.74, O113 1.80, O99 1.83", "O113": "Ga101 1.80, Ga105 1.88, Ga87 2.10", "F121": "Ga103 1.82", "H122": "O109 1.00"}, "bader_charges_e": {"Ga101": 1.81, "O113": -1.23, "F121": -0.76, "H122": 0.7, "sum over the atoms from the gas": -0.06}, "gap_eV": {"r²SCAN+rVV10": 1.9, "HSE06-D3(BJ)": 3.09}, "dipole_e_Å": -0.18, "other_bonds_since_the_reactants": "O92–Ga102, Ga103–F121 and O109–H122 formed"}]}, "structures": {"about": "Positions in Å of the reacting groups and the atoms that hold them, with the vacuum along +z. The minima and saddles are r²SCAN+rVV10's. The slab is periodic in its plane, so two bonded atoms may be printed a cell apart.", "the path's start": "Ga87 1.32 1.87 12.35; O99 4.23 0.08 12.27; Ga101 4.38 1.43 13.52; Ga103 1.41 -1.45 13.46; Ga105 2.93 4.14 13.42; O109 0.21 1.94 13.85; O110 6.00 1.96 13.84; O113 2.83 2.31 13.83; F121 3.06 1.29 16.77; H122 2.39 1.80 16.39", "the path's end": "Ga87 1.44 1.89 12.23; O99 4.22 0.08 12.26; Ga101 4.35 1.40 13.53; Ga103 1.45 -1.17 13.76; Ga105 2.94 4.16 13.41; O109 0.23 2.03 13.82; O110 5.95 1.97 13.86; O113 2.82 2.32 13.76; F121 1.56 0.12 15.05; H122 0.63 1.37 14.46"}, "run_times": ["search for the step's paths with the learned potential PET-MAD and D3(BJ) (122 atoms): 1,752 s on 16 vCPUs (AMD EPYC).", "starts for a second search with the learned potential PET-MAD and D3(BJ) (122 atoms): 307 s on 8 vCPUs (AMD EPYC).", "searches for saddles and their ends with a learned potential, and not DFT (122 atoms): 27 s on one shared H100.", "r²SCAN+rVV10 relaxation in VASP, with the learned potential PET-MAD choosing the steps, 3 runs (120 to 122 atoms): 1,402 to 1,789 s each on 32 vCPUs (AMD EPYC, Intel Xeon).", "r²SCAN+rVV10 single point in VASP, after a rough start in RPBE, 5 runs (120 to 122 atoms): 526 to 718 s each on 32 vCPUs (AMD EPYC).", "r²SCAN+rVV10 relaxation of a molecule in VASP, with the learned potential PET-MAD choosing the steps (2 atoms): 112 s on 8 vCPUs (AMD EPYC).", "r²SCAN+rVV10 single point of a molecule in VASP, after a rough start in RPBE (2 atoms): 94 s on 8 vCPUs (AMD EPYC).", "r²SCAN+rVV10 search for saddles and their ends in VASP, with the learned potential PET-MAD choosing the steps (122 atoms): 3,076 s on 32 vCPUs (AMD EPYC).", "search for the lowest product with the learned potential PET-MAD and D3(BJ) (122 atoms): 359 s on 16 vCPUs (AMD EPYC).", "rev-vdW-DF2 single point in VASP, after a rough start in RPBE, 3 runs (120 to 122 atoms): 379 to 505 s each on 16 vCPUs (AMD EPYC, Intel Xeon).", "RPBE single point in VASP, after a rough start in RPBE, 3 runs (120 to 122 atoms): 375 to 397 s each on 16 vCPUs (AMD EPYC, Intel Xeon).", "HSE06-D3(BJ) single point in VASP, after a rough start in RPBE, 3 runs (120 to 122 atoms): 1,238 to 1,332 s each on 32 vCPUs (AMD EPYC, Intel Xeon).", "rev-vdW-DF2 single point of a molecule in VASP, after a rough start in RPBE (2 atoms): 34 s on 8 vCPUs (AMD EPYC).", "RPBE single point of a molecule in VASP, after a rough start in RPBE (2 atoms): 20 s on 8 vCPUs (AMD EPYC).", "HSE06-D3(BJ) single point of a molecule in VASP, after a rough start in RPBE (2 atoms): 30 s on 8 vCPUs (AMD EPYC).", "r²SCAN+rVV10 force constants by finite differences in VASP, 2 runs (120 to 122 atoms): 4,726 to 7,539 s each on 32 vCPUs (AMD EPYC, Intel Xeon).", "r²SCAN+rVV10 force constants by finite differences in VASP (2 atoms): 263 s on 8 vCPUs (AMD EPYC)."]}